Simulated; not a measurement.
{"series": "ZrF* → Zr* + F*, on the clean faces of conductors", "what_changes": "the face", "about": "These values are gathered from the members' own records, and the series may have further members that aren't given here. A pair of members is compared in the methods that have both. The methods disagree on it if two put it in opposite orders, each by more than any stated margin, and it's otherwise too close to tell if one is within that margin. Signs are counted likewise. A percentage is null where the mean size is within the margin. Agreement between methods doesn't show that they're right.", "quantities": [{"quantity": "the reaction's energy, in eV", "methods_and_checks": ["Plane-wave PAW DFT. rev-vdW-DF2 made the structures and vibrations, from starts that learned potentials proposed, and r²SCAN+rVV10, optB88-vdW and RPBE are single points on those structures. optB88-vdW is close kin to rev-vdW-DF2, so their agreement shows little, and RPBE has no dispersion, so it binds large fragments too weakly. A star marks what is adsorbed. Each fragment is alone in its cell on a clean face, where a film that grows is crowded and rough. Energies are electronic, with no zero-point energy unless they say so. Against 9 binding energies of H, O and small molecules on Ru, Rh and Ir, derived from measurements, the mean absolute error was 0.33 eV (29% of the mean size) in rev-vdW-DF2, 0.49 (43%) in r²SCAN+rVV10, 0.33 (29%) in optB88-vdW and 0.29 (25%) in RPBE. In rev-vdW-DF2, all of them were too strong. RPBE's error is mostly that of NH₃ and two alkanes, which it binds too weakly or not at all. In rev-vdW-DF2, 7 differences between them of over 0.2 eV (0.61 on average) were 25% off, and 100% had the right sign. So rev-vdW-DF2 missed our pass mark (0.2 eV and 25%, with differences under 50% off and 85% right in sign). Trends between faces are barely tested. No measured case had a halogen, a precursor or a large ligand, or was on Mo or a compound. In all 26 whole reactions that were checked against tabulated enthalpies (of metal halides, carbonyls and RuO₄), all four methods put the way from the gaseous precursor to the film too far uphill, by a mean 1.6 to 1.9 eV a molecule (47% to 57% of the mean size). Their spread doesn't show this error, and how it's shared among the steps is unknown."], "members": [{"member": "D0₂₃-ZrAl₃(110)", "rev-vdW-DF2": 0.7, "r²SCAN+rVV10": 0.66, "optB88-vdW": 0.7, "RPBE": 0.84}, {"member": "ZrSi₂(021)", "rev-vdW-DF2": 0.88, "r²SCAN+rVV10": 0.84, "optB88-vdW": 0.91, "RPBE": 1.07}], "agreement": {"margin": 0.05, "all methods but RPBE": {"on_each_member's_sign": {"agree": 2, "disagree": 0}, "on_each_pair's_order": {"agree": 1, "disagree": 0}}, "all methods": {"on_each_member's_sign": {"agree": 2, "disagree": 0}, "on_each_pair's_order": {"agree": 1, "disagree": 0}}, "r²SCAN+rVV10 against rev-vdW-DF2": {"on_each_member's_sign": {"agree": 2, "disagree": 0}, "on_each_pair's_order": {"agree": 1, "disagree": 0}, "mean_difference": -0.04, "mean_absolute_difference_as_percent_of_the_mean_size": 5.1, "mean_absolute_difference_in_changes_between_members_as_percent_of_their_mean_size": 0.0}, "optB88-vdW against rev-vdW-DF2": {"on_each_member's_sign": {"agree": 2, "disagree": 0}, "on_each_pair's_order": {"agree": 1, "disagree": 0}, "mean_difference": 0.015, "mean_absolute_difference_as_percent_of_the_mean_size": 1.9, "mean_absolute_difference_in_changes_between_members_as_percent_of_their_mean_size": 16.7}, "RPBE against rev-vdW-DF2": {"on_each_member's_sign": {"agree": 2, "disagree": 0}, "on_each_pair's_order": {"agree": 1, "disagree": 0}, "mean_difference": 0.165, "mean_absolute_difference_as_percent_of_the_mean_size": 20.9, "mean_absolute_difference_in_changes_between_members_as_percent_of_their_mean_size": 27.8}}}, {"quantity": "the barrier, as the rise from the reactants to the highest of them, the top and the products, in eV", "methods_and_checks": ["Plane-wave PAW DFT. rev-vdW-DF2 made the structures and vibrations, from starts that learned potentials proposed, and r²SCAN+rVV10, optB88-vdW and RPBE are single points on those structures. optB88-vdW is close kin to rev-vdW-DF2, so their agreement shows little, and RPBE has no dispersion, so it binds large fragments too weakly. A star marks what is adsorbed. Each fragment is alone in its cell on a clean face, where a film that grows is crowded and rough. Energies are electronic, with no zero-point energy unless they say so. Against 15 barriers of small molecules on Ru, Rh, Ir and NiAl, derived from measurements (three are those of functionals that match molecular beams, one of them RPBE), the mean absolute error was 0.41 eV (46% of the mean size) in rev-vdW-DF2, 0.50 (55%) in r²SCAN+rVV10, 0.35 (39%) in optB88-vdW and 0.16 (18%) in RPBE. On average rev-vdW-DF2 put the 7 from the gas 0.56 eV (77%) too low, the 5 splittings on the surface 0.29 eV (31%) too low and the 3 recombinations 0.28 eV (22%) too high. In rev-vdW-DF2, 29 differences between them of over 0.2 eV (0.87 on average) were 58% off, and 86% had the right sign. So rev-vdW-DF2 missed our pass mark (0.2 eV and 25%, with differences under 50% off and 85% right in sign). RPBE met it. Trends between faces are barely tested. No measured case had a halogen, a precursor or a large ligand, or was on Mo or a silicide. In all 26 whole reactions that were checked against tabulated enthalpies (of metal halides, carbonyls and RuO₄), all four methods put the way from the gaseous precursor to the film too far uphill, by a mean 1.6 to 1.9 eV a molecule (47% to 57% of the mean size). Their spread doesn't show this error, and how it's shared among the steps is unknown."], "members": [{"member": "D0₂₃-ZrAl₃(110)", "rev-vdW-DF2": 1.42, "r²SCAN+rVV10": 1.47, "optB88-vdW": 1.38, "RPBE": 1.51}, {"member": "ZrSi₂(021)", "rev-vdW-DF2": 1.68, "r²SCAN+rVV10": 1.74, "optB88-vdW": 1.68, "RPBE": 1.78}], "agreement": {"margin": 0.05, "all methods but RPBE": {"on_each_member's_sign": {"agree": 2, "disagree": 0}, "on_each_pair's_order": {"agree": 1, "disagree": 0}}, "all methods": {"on_each_member's_sign": {"agree": 2, "disagree": 0}, "on_each_pair's_order": {"agree": 1, "disagree": 0}}, "r²SCAN+rVV10 against rev-vdW-DF2": {"on_each_member's_sign": {"agree": 2, "disagree": 0}, "on_each_pair's_order": {"agree": 1, "disagree": 0}, "mean_difference": 0.055, "mean_absolute_difference_as_percent_of_the_mean_size": 3.5, "mean_absolute_difference_in_changes_between_members_as_percent_of_their_mean_size": 3.8}, "optB88-vdW against rev-vdW-DF2": {"on_each_member's_sign": {"agree": 2, "disagree": 0}, "on_each_pair's_order": {"agree": 1, "disagree": 0}, "mean_difference": -0.02, "mean_absolute_difference_as_percent_of_the_mean_size": 1.3, "mean_absolute_difference_in_changes_between_members_as_percent_of_their_mean_size": 15.4}, "RPBE against rev-vdW-DF2": {"on_each_member's_sign": {"agree": 2, "disagree": 0}, "on_each_pair's_order": {"agree": 1, "disagree": 0}, "mean_difference": 0.095, "mean_absolute_difference_as_percent_of_the_mean_size": 6.1, "mean_absolute_difference_in_changes_between_members_as_percent_of_their_mean_size": 3.8}}}]}